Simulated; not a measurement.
{"material": "amorphous B₂O₃ on InGaP₂", "family": "amorphous insulators on silicon, germanium and other cubic channels", "design": {"channel": "InGaP2", "host": "B", "guest": null, "share": 0.2, "nitrogen": 0}, "what": "one periodic stack of amorphous B₂O₃ and InGaP₂(001), with two interfaces", "formula": "Ga24In24B66O111P40", "method": "A stack is periodic, with two abrupt interfaces on InGaP₂(001), and has no native oxide, interlayer, hydrogen or fixed charge. Both of the channel's faces end in Ga and In. The insulator has just enough extra anions to take the electrons of the faces' cut bonds. The channel is an unstrained, ordered cell of eight atoms, and not a random alloy. The insulator was melted and quenched between the faces by the learned potential PET-MAD, with every mass set to 25 u, under restraints that keep the channel whole, its back bonds free of anions, the anions apart and the film unpolarised. Then r²SCAN relaxed it for up to about eight steps at one k-point, with the channel's inner planes held, and lined up the two sides by the potentials at their atoms. The insulator's edges are medians over 6 cells of the glass alone, which PET-MAD quenched and r²SCAN relaxed. They are from PBE0 with 1/ε∞ of exact exchange, in one snapshot of PET-MAD's zero-point and 300 K vibrations. The channel's edges are HSE06's at r²SCAN's lattice, with the valence edge raised as spin–orbit coupling raises r²SCAN's. The code is our DFT code, but for the channel's lattice and spin–orbit shift and the glass's ε∞, which are VASP's.", "check_against_measurements": {"summary": "This method failed its check, against internal photoemission from one group on 12 channels and photoemission from seven groups on silicon. Between channels, a change in the insulator's conduction edge over the channel's valence edge was 0.68 eV off (root mean square), where 0.5 was allowed and predicting no change gives 0.70. A change of insulator was 0.69 eV off for electrons, against 0.64, and 0.87 for holes, against 0.92. Without silica, both were about twice as far off as predicting no change. Against internal photoemission, the conduction edges of insulators other than silica lay 0.5 eV too low on silicon, on average, and 0.5 eV too high on germanium. Barriers for holes were 0.7 eV too high on average, and Al₂O₃'s and HfO₂'s on silicon 0.9 to 2.3 eV too high. Nine of the alloy channels weren't compared, SiGe among them. The channel's gap, which the barrier for electrons subtracts, is unchecked, as are the density, the permittivity and the bonds.", "properties": {}}, "caveats": ["The potential feels no long-range field, and it sets where the ions near the interface end up, and so the interface's dipole. Melting eight pairs again in r²SCAN moved their mean barriers by up to 0.7 eV, and the standard errors leave that out.", "A stack has a gap if r²SCAN gives it over 0.3 eV at its one k-point. The others are averaged in, and the mean is unsound if they are the majority.", "By our own rule, a cell is partly crystallised if its cations' strongest Bragg peak is over half a perfect crystal's. Glassy ones have 0.15 to 0.4 of it, and some lie between.", "The hybrid's gaps of these glasses can miss those of real films by about 2 eV either way. Silica's is 9.9 eV against a measured 8.9 (Afanas'ev and Stesmans, 2000)."], "this_stack": {"electron_barrier_ev": 4.29, "hole_barrier_ev": 4.352, "r2scan_gap_at_one_k_point_ev": 2.01}, "mean_of_all_stacks": {"electron_barrier_ev": 4.426, "hole_barrier_ev": 4.216, "percent_with_a_gap": 100.0}, "partly_crystallised": false, "strongest_bragg_peak_of_the_cations": 0.176, "mean_atom_of_the_channel_faces": {"bonds_to_insulator_anions": 2.375, "bonds_to_insulator_cations": 0.0, "bonds_along_the_face": 0.0, "share_with_under_four_bonds": 0.0}, "largest_force_left_ev_angstrom": 0.168, "quench_ps": 13.8, "structure_from_learned_potential": {"lattice_angstrom": [[11.355, 0.0, 0.0], [0.0, 11.355, 0.0], [0.0, 0.0, 36.307]], "sites_fractional": [["Ga", 0.0183, 0.0009, 0.3819], ["In", 0.2249, 0.2575, 0.3932], ["Ga", 0.0102, 0.5109, 0.3939], ["In", 0.2582, 0.7409, 0.3932], ["Ga", 0.4835, 0.9886, 0.3809], ["In", 0.7828, 0.2633, 0.3954], ["Ga", 0.4792, 0.4962, 0.3876], ["In", 0.7838, 0.7738, 0.3967], ["P", 0.1091, 0.3791, 0.3485], ["P", 0.3739, 0.1365, 0.3521], ["P", 0.1228, 0.8592, 0.3507], ["P", 0.3875, 0.6313, 0.3479], ["P", 0.6163, 0.3669, 0.3566], ["P", 0.8874, 0.1273, 0.3501], ["P", 0.6225, 0.8675, 0.3529], ["P", 0.8895, 0.6315, 0.3539], ["Ga", 0.0008, 0.2511, 0.3114], ["In", 0.2498, 0.0007, 0.3128], ["Ga", 0.9993, 0.7469, 0.3118], ["In", 0.2509, 0.5003, 0.3125], ["Ga", 0.5013, 0.2505, 0.3138], ["In", 0.7492, 0.0004, 0.3129], ["Ga", 0.5053, 0.751, 0.3116], ["In", 0.7466, 0.4999, 0.3156], ["P", 0.1144, 0.125, 0.2736], ["P", 0.3856, 0.375, 0.2736], ["P", 0.1144, 0.625, 0.2736], ["P", 0.3856, 0.875, 0.2736], ["P", 0.6144, 0.125, 0.2736], ["P", 0.8856, 0.375, 0.2736], ["P", 0.6144, 0.625, 0.2736], ["P", 0.8856, 0.875, 0.2736], ["Ga", 0.0, 0.0, 0.2346], ["In", 0.25, 0.25, 0.2346], ["Ga", 0.0, 0.5, 0.2346], ["In", 0.25, 0.75, 0.2346], ["Ga", 0.5, 0.0, 0.2346], ["In", 0.75, 0.25, 0.2346], ["Ga", 0.5, 0.5, 0.2346], ["In", 0.75, 0.75, 0.2346], ["P", 0.1144, 0.375, 0.1955], ["P", 0.3856, 0.125, 0.1955], ["P", 0.1144, 0.875, 0.1955], ["P", 0.3856, 0.625, 0.1955], ["P", 0.6144, 0.375, 0.1955], ["P", 0.8856, 0.125, 0.1955], ["P", 0.6144, 0.875, 0.1955], ["P", 0.8856, 0.625, 0.1955], ["Ga", 0.0, 0.25, 0.1564], ["In", 0.25, 0.0, 0.1564], ["Ga", 0.0, 0.75, 0.1564], ["In", 0.25, 0.5, 0.1564], ["Ga", 0.5, 0.25, 0.1564], ["In", 0.75, 0.0, 0.1564], ["Ga", 0.5, 0.75, 0.1564], ["In", 0.75, 0.5, 0.1564], ["P", 0.1144, 0.125, 0.1173], ["P", 0.3856, 0.375, 0.1173], ["P", 0.1144, 0.625, 0.1173], ["P", 0.3856, 0.875, 0.1173], ["P", 0.6144, 0.125, 0.1173], ["P", 0.8856, 0.375, 0.1173], ["P", 0.6144, 0.625, 0.1173], ["P", 0.8856, 0.875, 0.1173], ["Ga", 0.9935, 0.0038, 0.0806], ["In", 0.2437, 0.2567, 0.0783], ["Ga", 0.0009, 0.501, 0.0783], ["In", 0.2498, 0.7524, 0.0759], ["Ga", 0.5014, 0.9953, 0.081], ["In", 0.7505, 0.2528, 0.0795], ["Ga", 0.4984, 0.5081, 0.0779], ["In", 0.7515, 0.7503, 0.0761], ["P", 0.1197, 0.388, 0.0367], ["P", 0.3808, 0.1168, 0.0445], ["P", 0.1042, 0.8884, 0.0414], ["P", 0.3928, 0.6316, 0.0361], ["P", 0.6277, 0.391, 0.0417], ["P", 0.8873, 0.1288, 0.0411], ["P", 0.6195, 0.891, 0.041], ["P", 0.8837, 0.6122, 0.0369], ["Ga", 0.9985, 0.2548, 0.0037], ["In", 0.2415, 0.0125, 0.0015], ["Ga", 0.0143, 0.7361, 0.0072], ["In", 0.2607, 0.5096, 0.9952], ["Ga", 0.5046, 0.2527, 0.0179], ["In", 0.7362, 0.0345, 0.0003], ["Ga", 0.5264, 0.7577, 0.0006], ["In", 0.7669, 0.4753, 0.9915], ["O", 0.9542, 0.9687, 0.5648], ["O", 0.415, 0.0282, 0.8877], ["O", 0.3339, 0.6426, 0.4376], ["O", 0.6631, 0.9083, 0.7895], ["B", 0.3032, 0.019, 0.8757], ["O", 0.6794, 0.8182, 0.5082], ["O", 0.7203, 0.2279, 0.6423], ["O", 0.268, 0.6235, 0.7312], ["B", 0.7025, 0.6333, 0.6447], ["B", 0.2267, 0.9246, 0.6525], ["B", 0.7225, 0.8781, 0.5388], ["O", 0.5917, 0.2711, 0.693], ["B", 0.8909, 0.879, 0.9519], ["O", 0.6085, 0.1641, 0.9846], ["B", 0.2405, 0.7223, 0.5834], ["O", 0.3738, 0.9342, 0.773], ["O", 0.8182, 0.9268, 0.7471], ["B", 0.8913, 0.8799, 0.5812], ["O", 0.1396, 0.9563, 0.6739], ["B", 0.8774, 0.0158, 0.4388], ["B", 0.0997, 0.067, 0.8823], ["O", 0.8701, 0.3693, 0.6527], ["B", 0.2988, 0.6054, 0.4731], ["B", 0.3017, 0.3831, 0.7991], ["O", 0.7536, 0.7363, 0.6335], ["B", 0.3951, 0.8234, 0.7882], ["B", 0.2003, 0.4688, 0.8572], ["O", 0.9757, 0.5346, 0.6719], ["O", 0.2158, 0.3892, 0.8851], ["B", 0.7005, 0.1247, 0.4589], ["O", 0.651, 0.4934, 0.5281], ["B", 0.1163, 0.931, 0.7105], ["B", 0.2806, 0.9806, 0.7548], ["O", 0.2643, 0.2678, 0.7956], ["B", 0.9312, 0.0771, 0.9235], ["B", 0.7399, 0.0963, 0.5446], ["B", 0.1556, 0.9105, 0.8434], ["B", 0.5142, 0.9689, 0.8756], ["O", 0.134, 0.0693, 0.4762], ["B", 0.6877, 0.2153, 0.6784], ["O", 0.5148, 0.8473, 0.9589], ["O", 0.6287, 0.6416, 0.9848], ["B", 0.745, 0.7696, 0.481], ["O", 0.7803, 0.2986, 0.8174], ["B", 0.8658, 0.7727, 0.6397], ["B", 0.0834, 0.1216, 0.4437], ["O", 0.9188, 0.5622, 0.4342], ["O", 0.8866, 0.4254, 0.7886], ["B", 0.9191, 0.0067, 0.5304], ["O", 0.8633, 0.7583, 0.48], ["O", 0.1325, 0.8169, 0.8222], ["O", 0.3145, 0.6655, 0.5049], ["O", 0.9511, 0.3448, 0.409], ["O", 0.6841, 0.9889, 0.547], ["O", 0.0029, 0.9318, 0.7206], ["O", 0.5005, 0.2378, 0.9346], ["O", 0.7553, 0.5564, 0.9421], ["B", 0.2131, 0.6201, 0.698], ["O", 0.7309, 0.2328, 0.4476], ["B", 0.7317, 0.9765, 0.768], ["B", 0.2967, 0.5932, 0.6351], ["B", 0.6759, 0.642, 0.9491], ["O", 0.5558, 0.987, 0.8406], ["B", 0.5051, 0.5345, 0.6388], ["B", 0.0082, 0.3281, 0.4426], ["O", 0.9185, 0.8498, 0.6159], ["O", 0.3777, 0.8923, 0.409], ["O", 0.2549, 0.457, 0.8244], ["B", 0.0457, 0.7548, 0.9259], ["O", 0.8496, 0.1037, 0.5276], ["O", 0.0688, 0.9813, 0.8578], ["B", 0.9502, 0.8178, 0.4981], ["O", 0.2391, 0.8982, 0.4565], ["O", 0.5531, 0.0694, 0.4178], ["B", 0.8575, 0.3923, 0.8247], ["B", 0.6094, 0.2302, 0.9514], ["O", 0.2514, 0.096, 0.7591], ["O", 0.272, 0.9314, 0.8515], ["O", 0.7647, 0.0219, 0.4512], ["O", 0.7477, 0.1441, 0.7022], ["B", 0.1912, 0.2178, 0.9564], ["O", 0.9623, 0.7751, 0.9554], ["O", 0.1827, 0.9193, 0.5191], ["O", 0.7969, 0.3501, 0.529], ["O", 0.011, 0.6958, 0.8962], ["O", 0.5852, 0.6238, 0.6382], ["O", 0.1338, 0.083, 0.4084], ["O", 0.305, 0.1779, 0.9509], ["O", 0.5778, 0.8992, 0.8983], ["B", 0.3448, 0.936, 0.4429], ["B", 0.0458, 0.5824, 0.8878], ["O", 0.1203, 0.1535, 0.9801], ["B", 0.8315, 0.2709, 0.9413], ["B", 0.8125, 0.3295, 0.7812], ["B", 0.7489, 0.1717, 0.7389], ["O", 0.1296, 0.566, 0.8618], ["B", 0.5186, 0.0613, 0.4535], ["O", 0.2156, 0.0919, 0.8892], ["B", 0.7926, 0.3135, 0.6294], ["B", 0.2629, 0.5194, 0.4276], ["O", 0.7155, 0.0957, 0.7659], ["O", 0.5898, 0.5892, 0.4123], ["O", 0.1594, 0.6847, 0.9869], ["B", 0.9206, 0.4136, 0.8922], ["B", 0.075, 0.7884, 0.7907], ["O", 0.2189, 0.6596, 0.615], ["B", 0.2366, 0.6866, 0.7616], ["O", 0.2432, 0.5012, 0.467], ["O", 0.1473, 0.7765, 0.5668], ["B", 0.1835, 0.9655, 0.484], ["O", 0.3395, 0.433, 0.41], ["O", 0.164, 0.565, 0.4064], ["O", 0.5573, 0.5907, 0.4772], ["O", 0.6963, 0.1942, 0.5604], ["O", 0.6896, 0.7273, 0.4485], ["B", 0.7536, 0.449, 0.5135], ["O", 0.8991, 0.4405, 0.8555], ["O", 0.8049, 0.8233, 0.5603], ["O", 0.9757, 0.3962, 0.4714], ["O", 0.3249, 0.7293, 0.7831], ["O", 0.7033, 0.289, 0.94], ["B", 0.8712, 0.4857, 0.6612], ["O", 0.8797, 0.3267, 0.9761], ["O", 0.9292, 0.7398, 0.6696], ["O", 0.2708, 0.5627, 0.6706], ["O", 0.7652, 0.5443, 0.6605], ["O", 0.907, 0.9209, 0.4152], ["O", 0.9979, 0.4923, 0.9084], ["O", 0.9752, 0.8477, 0.781], ["B", 0.0047, 0.6505, 0.6774], ["B", 0.2067, 0.4088, 0.9223], ["B", 0.5316, 0.3734, 0.6871], ["O", 0.4889, 0.6082, 0.5383], ["O", 0.412, 0.0113, 0.4635], ["O", 0.8048, 0.5106, 0.4855], ["O", 0.8541, 0.1408, 0.9445], ["B", 0.2075, 0.7788, 0.9659], ["O", 0.5325, 0.4276, 0.654], ["B", 0.6087, 0.6295, 0.446], ["B", 0.1309, 0.8207, 0.5325], ["B", 0.4141, 0.3665, 0.7441], ["O", 0.7947, 0.3472, 0.5933], ["O", 0.3483, 0.7198, 0.5669], ["B", 0.9336, 0.8994, 0.7497], ["O", 0.8028, 0.888, 0.9752], ["O", 0.1517, 0.321, 0.9437], ["O", 0.0157, 0.1265, 0.9019], ["O", 0.936, 0.9384, 0.5], ["O", 0.9547, 0.1056, 0.4434], ["O", 0.2091, 0.9094, 0.734], ["O", 0.1571, 0.7945, 0.9314], ["B", 0.5756, 0.823, 0.9278], ["O", 0.4016, 0.3294, 0.9845], ["O", 0.934, 0.9555, 0.9266], ["B", 0.9014, 0.4909, 0.4634], ["O", 0.1064, 0.2538, 0.4444], ["O", 0.3788, 0.2501, 0.7409], ["O", 0.1192, 0.7006, 0.7694], ["B", 0.5676, 0.5654, 0.514], ["O", 0.8787, 0.3182, 0.9085], ["O", 0.4927, 0.8141, 0.8095], ["O", 0.787, 0.283, 0.7483], ["O", 0.6452, 0.7243, 0.9233], ["B", 0.301, 0.2031, 0.7655], ["B", 0.7604, 0.2975, 0.561], ["B", 0.3837, 0.6647, 0.536], ["O", 0.3083, 0.8966, 0.6325], ["O", 0.2534, 0.5022, 0.9394], ["B", 0.4015, 0.2516, 0.9553], ["O", 0.4733, 0.4212, 0.7167], ["O", 0.5965, 0.1038, 0.4788], ["O", 0.0447, 0.7621, 0.5116], ["O", 0.3832, 0.428, 0.7752], ["B", 0.5708, 0.9063, 0.8132], ["O", 0.4005, 0.5537, 0.6213], ["O", 0.2881, 0.8534, 0.9788], ["O", 0.1097, 0.6801, 0.6926]]}, "structure_after_r2scan": {"lattice_angstrom": [[11.355, 0.0, 0.0], [0.0, 11.355, 0.0], [0.0, 0.0, 36.307]], "sites_fractional": [["Ga", 0.0159, 0.003, 0.3808], ["In", 0.2234, 0.258, 0.393], ["Ga", 0.0046, 0.5119, 0.3945], ["In", 0.2558, 0.7398, 0.3934], ["Ga", 0.4807, 0.9891, 0.3799], ["In", 0.7795, 0.2649, 0.3946], ["Ga", 0.4734, 0.4908, 0.3868], ["In", 0.7813, 0.7755, 0.3971], ["P", 0.1053, 0.3789, 0.3488], ["P", 0.3712, 0.1372, 0.3513], ["P", 0.1205, 0.8584, 0.3509], ["P", 0.3851, 0.6307, 0.3479], ["P", 0.6129, 0.3648, 0.3558], ["P", 0.8852, 0.1293, 0.3494], ["P", 0.6208, 0.8664, 0.3529], ["P", 0.8865, 0.6327, 0.3542], ["Ga", 0.0008, 0.2513, 0.3111], ["In", 0.2479, 0.999, 0.3127], ["Ga", 0.9979, 0.7463, 0.3117], ["In", 0.2486, 0.4985, 0.3126], ["Ga", 0.4999, 0.2491, 0.313], ["In", 0.7479, 0.9991, 0.3129], ["Ga", 0.5042, 0.7497, 0.3117], ["In", 0.7453, 0.4993, 0.3158], ["P", 0.1144, 0.125, 0.2736], ["P", 0.3856, 0.375, 0.2736], ["P", 0.1144, 0.625, 0.2736], ["P", 0.3856, 0.875, 0.2736], ["P", 0.6144, 0.125, 0.2736], ["P", 0.8856, 0.375, 0.2736], ["P", 0.6144, 0.625, 0.2736], ["P", 0.8856, 0.875, 0.2736], ["Ga", 0.0, 0.0, 0.2346], ["In", 0.25, 0.25, 0.2346], ["Ga", 0.0, 0.5, 0.2346], ["In", 0.25, 0.75, 0.2346], ["Ga", 0.5, 0.0, 0.2346], ["In", 0.75, 0.25, 0.2346], ["Ga", 0.5, 0.5, 0.2346], ["In", 0.75, 0.75, 0.2346], ["P", 0.1144, 0.375, 0.1955], ["P", 0.3856, 0.125, 0.1955], ["P", 0.1144, 0.875, 0.1955], ["P", 0.3856, 0.625, 0.1955], ["P", 0.6144, 0.375, 0.1955], ["P", 0.8856, 0.125, 0.1955], ["P", 0.6144, 0.875, 0.1955], ["P", 0.8856, 0.625, 0.1955], ["Ga", 0.0, 0.25, 0.1564], ["In", 0.25, 0.0, 0.1564], ["Ga", 0.0, 0.75, 0.1564], ["In", 0.25, 0.5, 0.1564], ["Ga", 0.5, 0.25, 0.1564], ["In", 0.75, 0.0, 0.1564], ["Ga", 0.5, 0.75, 0.1564], ["In", 0.75, 0.5, 0.1564], ["P", 0.1144, 0.125, 0.1173], ["P", 0.3856, 0.375, 0.1173], ["P", 0.1144, 0.625, 0.1173], ["P", 0.3856, 0.875, 0.1173], ["P", 0.6144, 0.125, 0.1173], ["P", 0.8856, 0.375, 0.1173], ["P", 0.6144, 0.625, 0.1173], ["P", 0.8856, 0.875, 0.1173], ["Ga", 0.9956, 0.002, 0.0805], ["In", 0.2449, 0.2539, 0.0777], ["Ga", 0.003, 0.4978, 0.0782], ["In", 0.2515, 0.7495, 0.0766], ["Ga", 0.5002, 0.9955, 0.0806], ["In", 0.7532, 0.2489, 0.0797], ["Ga", 0.5008, 0.5049, 0.078], ["In", 0.7529, 0.749, 0.0757], ["P", 0.119, 0.3837, 0.0355], ["P", 0.3761, 0.1104, 0.0422], ["P", 0.1067, 0.8842, 0.0413], ["P", 0.3913, 0.6264, 0.0364], ["P", 0.6281, 0.3841, 0.0415], ["P", 0.8876, 0.1241, 0.0404], ["P", 0.6184, 0.8898, 0.041], ["P", 0.8844, 0.6057, 0.037], ["Ga", 0.0002, 0.2472, 0.0024], ["In", 0.2357, 0.0054, 0.9981], ["Ga", 0.0183, 0.7293, 0.0083], ["In", 0.2629, 0.5031, 0.9942], ["Ga", 0.5014, 0.2484, 0.0173], ["In", 0.7347, 0.0327, 0.9988], ["Ga", 0.5291, 0.7477, 0.0029], ["In", 0.7719, 0.4614, 0.9916], ["O", 0.9298, 0.96, 0.566], ["O", 0.4026, 0.0094, 0.9043], ["O", 0.3285, 0.6372, 0.4381], ["O", 0.6782, 0.9461, 0.8152], ["B", 0.2925, 0.9835, 0.893], ["O", 0.6602, 0.818, 0.5059], ["O", 0.6729, 0.212, 0.6388], ["O", 0.2663, 0.653, 0.7173], ["B", 0.6672, 0.6237, 0.642], ["B", 0.1438, 0.9033, 0.6486], ["B", 0.7012, 0.8741, 0.5374], ["O", 0.5531, 0.2634, 0.6911], ["B", 0.8758, 0.8579, 0.954], ["O", 0.6013, 0.1605, 0.9829], ["B", 0.2111, 0.7136, 0.5791], ["O", 0.3398, 0.9696, 0.774], ["O", 0.8507, 0.9765, 0.7798], ["B", 0.8677, 0.8678, 0.5804], ["O", 0.0725, 0.9291, 0.6756], ["B", 0.8716, 0.0192, 0.437], ["B", 0.0876, 0.0263, 0.8875], ["O", 0.8191, 0.3516, 0.6536], ["B", 0.2909, 0.5982, 0.4734], ["B", 0.2579, 0.4071, 0.7937], ["O", 0.7229, 0.7247, 0.6309], ["B", 0.3944, 0.8615, 0.7784], ["B", 0.1699, 0.4822, 0.8536], ["O", 0.9332, 0.5109, 0.6732], ["O", 0.1956, 0.4047, 0.8811], ["B", 0.6941, 0.1269, 0.4573], ["O", 0.6517, 0.5253, 0.5313], ["B", 0.0836, 0.9325, 0.7135], ["B", 0.2449, 0.0049, 0.7543], ["O", 0.2091, 0.2958, 0.7915], ["B", 0.9086, 0.0491, 0.9227], ["B", 0.7168, 0.0939, 0.5437], ["B", 0.1726, 0.8746, 0.8516], ["B", 0.4944, 0.9582, 0.8848], ["O", 0.1263, 0.0663, 0.4751], ["B", 0.6376, 0.1958, 0.6746], ["O", 0.5025, 0.8289, 0.9601], ["O", 0.6331, 0.6329, 0.9877], ["B", 0.7249, 0.7764, 0.4777], ["O", 0.813, 0.2111, 0.8101], ["B", 0.8371, 0.7547, 0.6377], ["B", 0.0775, 0.1233, 0.4432], ["O", 0.9169, 0.5639, 0.4357], ["O", 0.8715, 0.3659, 0.7812], ["B", 0.8993, 0.0057, 0.5322], ["O", 0.8431, 0.7749, 0.4739], ["O", 0.1734, 0.7944, 0.824], ["O", 0.3034, 0.6563, 0.5055], ["O", 0.9458, 0.3464, 0.4094], ["O", 0.6643, 0.985, 0.5457], ["O", 0.9837, 0.9366, 0.7332], ["O", 0.4985, 0.2532, 0.9346], ["O", 0.7525, 0.5454, 0.9432], ["B", 0.1849, 0.6157, 0.6923], ["O", 0.7235, 0.2351, 0.4463], ["B", 0.7333, 0.9882, 0.7849], ["B", 0.2606, 0.5762, 0.6295], ["B", 0.6769, 0.6326, 0.9518], ["O", 0.5012, 0.9814, 0.8481], ["B", 0.4728, 0.5238, 0.6349], ["B", 0.0015, 0.3281, 0.4432], ["O", 0.8953, 0.8298, 0.6145], ["O", 0.3753, 0.8912, 0.4079], ["O", 0.2295, 0.4814, 0.8211], ["B", 0.0189, 0.7272, 0.9245], ["O", 0.8308, 0.1038, 0.5304], ["O", 0.0764, 0.9431, 0.8605], ["B", 0.933, 0.8265, 0.4933], ["O", 0.2345, 0.898, 0.4544], ["O", 0.5463, 0.0742, 0.4166], ["B", 0.8695, 0.3195, 0.8172], ["B", 0.6052, 0.2313, 0.951], ["O", 0.196, 0.1123, 0.7613], ["O", 0.277, 0.8901, 0.8695], ["O", 0.7582, 0.0244, 0.4487], ["O", 0.6835, 0.1078, 0.6958], ["B", 0.1846, 0.2207, 0.9525], ["O", 0.9543, 0.7602, 0.9571], ["O", 0.1722, 0.9107, 0.5165], ["O", 0.7644, 0.3539, 0.5283], ["O", 0.9595, 0.6767, 0.897], ["O", 0.5495, 0.6166, 0.6349], ["O", 0.1295, 0.0862, 0.4076], ["O", 0.3022, 0.1978, 0.9475], ["O", 0.5746, 0.8865, 0.9007], ["B", 0.3405, 0.9367, 0.4414], ["B", 0.0001, 0.5699, 0.8839], ["O", 0.1212, 0.1523, 0.9773], ["B", 0.8275, 0.2526, 0.9399], ["B", 0.8146, 0.2591, 0.7743], ["B", 0.7085, 0.1216, 0.7322], ["O", 0.0856, 0.5677, 0.8578], ["B", 0.5126, 0.0636, 0.4523], ["O", 0.1956, 0.0501, 0.9028], ["B", 0.7449, 0.301, 0.6282], ["B", 0.257, 0.5176, 0.4271], ["O", 0.669, 0.0436, 0.7578], ["O", 0.5821, 0.5775, 0.4131], ["O", 0.1641, 0.6862, 0.9865], ["B", 0.9128, 0.3716, 0.8854], ["B", 0.1034, 0.7808, 0.7939], ["O", 0.1851, 0.6401, 0.608], ["B", 0.2521, 0.7103, 0.75], ["O", 0.2345, 0.4954, 0.4662], ["O", 0.1189, 0.7571, 0.5593], ["B", 0.1761, 0.9622, 0.4821], ["O", 0.3321, 0.4295, 0.4091], ["O", 0.1597, 0.5657, 0.4056], ["O", 0.548, 0.5916, 0.478], ["O", 0.6646, 0.1922, 0.5565], ["O", 0.6694, 0.7304, 0.4461], ["B", 0.7439, 0.464, 0.5157], ["O", 0.911, 0.3722, 0.8472], ["O", 0.7815, 0.8157, 0.5587], ["O", 0.9677, 0.3949, 0.4722], ["O", 0.3496, 0.7598, 0.7653], ["O", 0.7033, 0.283, 0.9395], ["B", 0.8271, 0.4684, 0.6613], ["O", 0.8823, 0.3124, 0.9729], ["O", 0.8976, 0.7175, 0.6677], ["O", 0.2263, 0.5467, 0.6644], ["O", 0.7262, 0.5334, 0.6583], ["O", 0.9033, 0.9246, 0.4137], ["O", 0.958, 0.4719, 0.901], ["O", 0.9985, 0.8388, 0.7918], ["B", 0.967, 0.6256, 0.678], ["B", 0.1922, 0.4076, 0.9188], ["B", 0.4947, 0.3651, 0.6827], ["O", 0.4859, 0.6396, 0.5387], ["O", 0.4057, 0.0134, 0.4621], ["O", 0.8052, 0.5194, 0.4884], ["O", 0.8395, 0.1187, 0.945], ["B", 0.1902, 0.7689, 0.9585], ["O", 0.5044, 0.4164, 0.6493], ["B", 0.5954, 0.6271, 0.4458], ["B", 0.1132, 0.812, 0.5263], ["B", 0.3637, 0.3736, 0.7378], ["O", 0.7519, 0.343, 0.5928], ["O", 0.3245, 0.7241, 0.5666], ["B", 0.9451, 0.9151, 0.7686], ["O", 0.7996, 0.8734, 0.9806], ["O", 0.1329, 0.3144, 0.9366], ["O", 0.9949, 0.0907, 0.9004], ["O", 0.9203, 0.9443, 0.5008], ["O", 0.9485, 0.1086, 0.4423], ["O", 0.1946, 0.9333, 0.7283], ["O", 0.136, 0.7439, 0.9248], ["B", 0.5719, 0.8102, 0.9304], ["O", 0.3994, 0.3367, 0.9858], ["O", 0.902, 0.928, 0.9248], ["B", 0.898, 0.4937, 0.4651], ["O", 0.1003, 0.2544, 0.4446], ["O", 0.3208, 0.2596, 0.737], ["O", 0.142, 0.7131, 0.7655], ["B", 0.5636, 0.5879, 0.5156], ["O", 0.8737, 0.2816, 0.905], ["O", 0.5015, 0.8598, 0.795], ["O", 0.7732, 0.2203, 0.742], ["O", 0.6479, 0.7169, 0.9264], ["B", 0.2431, 0.2221, 0.7635], ["B", 0.7251, 0.297, 0.5592], ["B", 0.3714, 0.6738, 0.5363], ["O", 0.2096, 0.8791, 0.6232], ["O", 0.2472, 0.4906, 0.9384], ["B", 0.3979, 0.2665, 0.9547], ["O", 0.4294, 0.4174, 0.71], ["O", 0.5911, 0.1042, 0.4776], ["O", 0.0291, 0.7649, 0.502], ["O", 0.3345, 0.4451, 0.7669], ["B", 0.5596, 0.9298, 0.8195], ["O", 0.3676, 0.539, 0.6174], ["O", 0.2502, 0.8689, 0.9621], ["O", 0.0709, 0.6518, 0.6947]]}, "definitions": "The barrier for holes is the channel's valence edge less the insulator's, and that for electrons is the insulator's conduction edge less the channel's. By our own rule, the glass's valence edge passes over one filled level for every 20 anions, which in oxides usually puts it 0.2 to 0.7 eV under the highest, and with nitrogen can put it further. Its conduction edge passes over up to as many empty levels that are spread over fewer than ten atoms.", "run_times": ["r²SCAN and HSE06 on the channel's crystal in our DFT code (8 atoms): 85 s on 16 vCPUs (Intel Xeon).", "melt, quench and vibrations of the glass with PET-MAD, 6 runs (130 atoms): 1,594 to 1,760 s each on 4 vCPUs (Intel Xeon).", "r²SCAN relaxation of the glass in our DFT code, 6 runs (130 atoms): 505 to 1,236 s each on 16 vCPUs (AMD EPYC, Intel Xeon).", "levels of the glass in our DFT code, once with HSE06 and twice with dielectric-dependent PBE0, 6 runs (130 atoms): 222 to 370 s each on 16 vCPUs (AMD EPYC, Intel Xeon).", "melt and quench of the insulator on the channel with PET-MAD, 10 runs (265 atoms): 843 to 1,855 s each on 16 vCPUs (AMD EPYC, Intel Xeon).", "r²SCAN relaxation of the stack in our DFT code, 10 runs (265 atoms): 224 to 879 s each on 16 vCPUs (AMD EPYC, Intel Xeon)."]}